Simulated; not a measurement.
{"material": "amorphous SiO₂/largely crystalline HfO₂ with an oxide layer of 75% Sc and 25% Ba", "family": "dipole layers between amorphous silica and largely crystalline hafnia", "design": {"dopant": "Ba", "codopant": "Sc", "share": 75}, "added_cations_1e14_per_cm2": {"Ba": 1.81, "Sc": 5.44}, "method": "Learned potentials made this structure. NEP89 quenched the two films, and PET-MAD relaxed them, and then, with every mass set to 25 u, melted the middle of the stack at 5000 K, held it at 3200 K for 4.5 ps, cooled it to 1400 K in 9 ps and then to 100 K, and relaxed it. r²SCAN at 500 eV (PAW, Γ point, dipole correction) then relaxed it for up to 12 steps, towards 0.12 eV/Å. Atoms tagged 0 stayed where the potentials put them, and those tagged 2 moved as one body. The undoped stacks' and crystalline oxides' values were calculated beforehand in the DFT code, with the same PAW files. A threshold shift is the vacuum step of a blank, which is the same stack with a layer of HfO₂, less this stack's.", "check_against_measurements": "This method missed its check: for six elements, differences between mean shifts were 0.32 V off, where 0.25 was allowed and predicting no change gives 0.44. That supports a large change's direction, and not its size. The other quantities are unchecked. No measured shift was compared for Ba. Measured with Sc alone, in other stacks: −0.05 V for a whole film of its oxide, with fixed charge taken out (Adachi et al., ECS Transactions 11(4), 157, 2007).", "limits": "There is no silicon channel, gate metal or fixed charge, and the layer was put at the interface by hand. The potentials have no explicit long-range electrostatics. PET-MAD's energies favour large dipoles more than r²SCAN's do, so it probably exaggerates differences between layers. The slab's free faces can set its gap. The melt's height is fixed by an assumed volume for each oxide, which the added thickness mostly repeats.", "note": "This is one small glass. Its step scatters from glass to glass by 0.6 to 1.2 V, depending on the layer, so only the mean of many is a prediction. A state's shares are as the DFT code divides it among the atoms, and another division would give other shares.", "zero_of_the_shifts": "The blank only adds HfO₂ to HfO₂, which should shift nothing, yet its vacuum step lies 0.26 ± 0.05 V from that of the stack with no layer, for an unknown cause. So the zero of these shifts is unsure by about that much, and those from the blank were mostly more negative than the measured ones.", "threshold_shift_of_all_cells_V": {"mean": -0.555, "standard_error": 0.081, "cells": 128, "mean_from_the_stack_with_no_layer": -0.291}, "r2SCAN": {"vacuum_step_hafnia_less_silica_eV": -0.381, "slab_gap_eV": 4.202, "highest_filled_state_shares": {"O": 0.94, "Si": 0.0, "Hf": 0.04, "Sc": 0.01, "Ba": 0.0}, "lowest_empty_state_shares": {"O": 0.45, "Si": 0.01, "Hf": 0.39, "Sc": 0.12, "Ba": 0.02}, "threshold_shift_V": -0.503, "largest_force_left_eV_per_angstrom": 0.109, "dopants": {"Ba": {"effective_coordination_number": 7.5, "oxygen_bond_angstrom": 2.881, "share_of_its_oxygens_on_Si": 0.22, "share_of_its_oxygens_on_Hf": 0.78}, "Sc": {"effective_coordination_number": 4.55, "oxygen_bond_angstrom": 2.037, "share_of_its_oxygens_on_Si": 0.29, "share_of_its_oxygens_on_Hf": 0.67}}, "Si_O_Si_bridges": 44, "oxygens_on_one_Si": 8, "O_O_bonds": 0}, "structure_from_the_learned_potentials": {"cell_angstrom": [10.5, 10.5, 29.0], "elements": "O Si O O O O Si O O O Si O O Si O O Si Si Si O O Si O O O Si Si O Si O O O Si O O Si Si O O Si O Si O Si O O O O Si Si O O Si O O Si O O Si O O O O O O O Si O O O Si O O O Hf O O O O O Hf O O Hf O O Hf O O O Hf O O O Hf O O O Hf O Hf O O O O O O O O O O O Hf O O Hf Hf Hf O O Hf O O Hf Hf Hf Hf Hf Hf Hf O O O Hf Hf Hf O O O O O O Hf O O Sc Sc Sc O O O Sc O O Ba O O O O Sc O Sc Ba", "tags": "0100100010110011011101001011001101001001100010000001001000010111011011111122122211121122122121122121112221121222221121222221212221111111211112121111111111111111111", "positions_angstrom": [[7.891, 5.193, 6.415], [9.282, 1.969, 10.629], [6.822, 0.282, 8.145], [1.609, 0.13, 8.096], [2.066, 1.503, 10.261], [0.536, 1.276, 5.974], [8.693, 3.921, 7.08], [8.406, 7.182, 8.117], [2.718, 9.523, 11.78], [0.491, 7.145, 8.009], [9.12, 4.794, 10.137], [7.836, 1.843, 9.946], [2.058, 3.404, 5.466], [9.74, 7.282, 9.055], [10.174, 5.962, 9.927], [6.998, 9.072, 10.143], [4.563, 2.6, 8.354], [0.853, 6.611, 13.475], [2.6, 5.134, 11.19], [8.07, 5.702, 11.064], [5.439, 8.671, 7.848], [8.829, 7.156, 11.562], [3.94, 5.146, 5.327], [1.858, 6.798, 5.736], [2.033, 5.407, 9.67], [4.308, 0.776, 6.025], [10.288, 1.436, 13.382], [9.978, 6.905, 12.618], [6.03, 9.64, 8.999], [7.02, 7.79, 5.942], [5.044, 8.223, 11.699], [4.831, 5.188, 15.339], [7.302, 1.797, 8.411], [9.378, 8.177, 10.358], [4.41, 7.724, 5.581], [0.564, 7.515, 6.413], [6.523, 8.964, 11.71], [9.622, 7.086, 5.785], [4.414, 2.258, 5.277], [3.254, 2.22, 11.087], [9.316, 1.287, 12.076], [1.221, 1.483, 8.898], [6.127, 2.892, 8.452], [3.434, 6.524, 6.063], [7.589, 0.448, 15.338], [3.928, 3.719, 7.399], [5.436, 10.142, 5.668], [4.317, 1.161, 7.617], [8.194, 6.815, 6.536], [3.628, 3.622, 5.81], [8.135, 2.38, 7.127], [1.926, 5.938, 12.408], [0.884, 2.815, 6.395], [3.536, 6.479, 7.672], [10.198, 1.403, 9.42], [1.424, 10.497, 6.474], [8.848, 4.271, 8.64], [2.868, 0.084, 5.737], [5.616, 8.594, 6.232], [9.635, 3.53, 10.971], [0.703, 9.109, 6.155], [6.496, 10.274, 12.578], [2.703, 3.636, 11.775], [4.698, 10.056, 9.894], [10.112, 3.799, 6.306], [4.169, 2.763, 9.882], [3.275, 6.417, 9.274], [1.507, 2.741, 7.911], [4.098, 5.733, 10.659], [7.558, 7.842, 12.316], [3.83, 8.983, 10.813], [3.17, 7.949, 9.737], [4.002, 1.544, 12.314], [4.891, 9.969, 18.399], [10.121, 0.596, 22.194], [8.374, 9.979, 21.907], [0.133, 1.317, 16.884], [6.622, 9.657, 23.719], [8.372, 7.256, 21.715], [8.369, 2.006, 21.708], [1.512, 5.067, 19.06], [1.341, 6.835, 18.243], [6.692, 0.715, 20.03], [4.871, 8.51, 23.296], [10.042, 5.645, 19.986], [0.886, 3.213, 18.531], [1.37, 8.512, 23.3], [1.37, 4.733, 21.91], [8.035, 6.573, 17.643], [4.87, 9.98, 21.904], [8.37, 3.257, 23.294], [3.288, 4.457, 17.979], [8.371, 4.731, 21.907], [0.319, 5.706, 14.702], [8.406, 6.905, 19.54], [3.122, 1.964, 23.663], [3.125, 7.216, 23.672], [9.748, 8.501, 19.619], [6.621, 5.845, 22.198], [2.999, 0.95, 20.093], [9.41, 10.33, 15.979], [2.358, 3.335, 15.532], [4.868, 4.732, 21.908], [6.618, 7.217, 23.667], [6.62, 1.965, 23.661], [3.13, 8.57, 20.104], [5.484, 3.29, 19.693], [4.867, 7.257, 21.712], [3.163, 1.596, 17.664], [4.868, 2.006, 21.708], [10.117, 1.963, 23.666], [1.37, 9.981, 21.907], [3.12, 0.596, 22.192], [1.367, 7.259, 21.717], [1.645, 9.838, 18.083], [8.432, 10.093, 19.663], [8.372, 8.509, 23.298], [4.862, 5.068, 19.24], [3.119, 9.658, 23.72], [1.367, 2.008, 21.71], [4.869, 3.257, 23.293], [10.122, 9.656, 23.723], [10.118, 7.214, 23.676], [1.328, 8.374, 19.428], [10.12, 5.847, 22.201], [1.39, 1.282, 18.858], [1.369, 3.259, 23.296], [6.622, 0.594, 22.192], [3.119, 5.847, 22.2], [4.396, 3.527, 16.432], [7.092, 8.535, 19.709], [4.847, 2.327, 14.805], [6.74, 5.77, 20.08], [9.274, 6.397, 15.944], [5.002, 8.375, 19.644], [4.819, 1.491, 19.337], [6.62, 4.405, 23.721], [8.32, 10.461, 17.767], [5.946, 4.524, 17.53], [10.155, 0.689, 19.971], [3.089, 5.634, 20.154], [10.12, 4.404, 23.723], [0.44, 3.199, 16.133], [3.119, 4.405, 23.723], [9.578, 8.394, 16.068], [5.875, 0.629, 14.217], [3.322, 10.343, 16.748], [6.406, 0.155, 17.056], [1.488, 7.974, 13.994], [5.704, 1.912, 17.461], [5.03, 6.99, 18.258], [1.71, 9.81, 13.434], [9.82, 4.627, 16.899], [5.104, 9.997, 15.691], [8.144, 3.383, 19.216], [2.653, 0.279, 14.914], [9.976, 2.595, 14.464], [7.548, 6.162, 15.048], [10.223, 10.458, 14.102], [2.957, 2.077, 14.005], [1.322, 1.465, 12.908], [6.148, 6.17, 16.551], [5.788, 5.66, 12.996]]}, "structure_after_r2SCAN": {"cell_angstrom": [10.5, 10.5, 29.0], "elements": "O Si O O O O Si O O O Si O O Si O O Si Si Si O O Si O O O Si Si O Si O O O Si O O Si Si O O Si O Si O Si O O O O Si Si O O Si O O Si O O Si O O O O O O O Si O O O Si O O O Hf O O O O O Hf O O Hf O O Hf O O O Hf O O O Hf O O O Hf O Hf O O O O O O O O O O O Hf O O Hf Hf Hf O O Hf O O Hf Hf Hf Hf Hf Hf Hf O O O Hf Hf Hf O O O O O O Hf O O Sc Sc Sc O O O Sc O O Ba O O O O Sc O Sc Ba", "tags": "0100100010110011011101001011001101001001100010000001001000010111011011111122122211121122122121122121112221121222221121222221212221111111211112121111111111111111111", "positions_angstrom": [[7.891, 5.193, 6.415], [9.285, 1.971, 10.61], [6.822, 0.282, 8.145], [1.609, 0.13, 8.096], [2.051, 1.496, 10.258], [0.536, 1.276, 5.974], [8.693, 3.921, 7.08], [8.406, 7.182, 8.117], [2.703, 9.534, 11.71], [0.491, 7.145, 8.009], [9.137, 4.8, 10.133], [7.83, 1.856, 9.944], [2.058, 3.404, 5.466], [9.74, 7.282, 9.055], [10.196, 5.959, 9.909], [6.996, 9.012, 10.105], [4.563, 2.6, 8.354], [0.904, 6.595, 13.444], [2.631, 5.1, 11.162], [8.101, 5.718, 11.057], [5.439, 8.671, 7.848], [8.853, 7.172, 11.569], [3.94, 5.146, 5.327], [1.858, 6.798, 5.736], [2.047, 5.379, 9.648], [4.308, 0.776, 6.025], [10.308, 1.383, 13.336], [10.023, 6.95, 12.605], [6.03, 9.64, 8.999], [7.02, 7.79, 5.942], [5.048, 8.224, 11.686], [4.86, 5.145, 15.281], [7.302, 1.797, 8.411], [9.395, 8.184, 10.352], [4.41, 7.724, 5.581], [0.564, 7.515, 6.413], [6.535, 8.948, 11.676], [9.622, 7.086, 5.785], [4.414, 2.258, 5.277], [3.255, 2.182, 11.08], [9.326, 1.264, 12.037], [1.221, 1.483, 8.898], [6.127, 2.892, 8.452], [3.434, 6.524, 6.063], [7.622, 0.405, 15.232], [3.928, 3.719, 7.399], [5.436, 10.142, 5.668], [4.317, 1.161, 7.617], [8.194, 6.815, 6.536], [3.628, 3.622, 5.81], [8.135, 2.38, 7.127], [1.941, 5.918, 12.353], [0.884, 2.815, 6.395], [3.536, 6.479, 7.672], [10.188, 1.415, 9.388], [1.424, 10.497, 6.474], [8.848, 4.271, 8.64], [2.868, 0.084, 5.737], [5.616, 8.594, 6.232], [9.643, 3.53, 10.961], [0.703, 9.109, 6.155], [6.528, 10.289, 12.484], [2.724, 3.609, 11.756], [4.708, 10.062, 9.886], [10.112, 3.799, 6.306], [4.16, 2.736, 9.872], [3.281, 6.403, 9.269], [1.507, 2.741, 7.911], [4.121, 5.708, 10.619], [7.568, 7.843, 12.31], [3.841, 8.978, 10.792], [3.191, 7.936, 9.72], [4.027, 1.489, 12.274], [4.926, 9.885, 18.273], [10.161, 0.506, 22.069], [8.414, 9.89, 21.782], [0.177, 1.203, 16.799], [6.662, 9.568, 23.593], [8.412, 7.166, 21.59], [8.409, 1.916, 21.582], [1.549, 4.984, 18.957], [1.397, 6.745, 18.127], [6.73, 0.624, 19.9], [4.911, 8.42, 23.171], [10.088, 5.559, 19.863], [0.952, 3.127, 18.359], [1.41, 8.422, 23.174], [1.41, 4.643, 21.784], [8.067, 6.515, 17.533], [4.91, 9.891, 21.779], [8.41, 3.167, 23.168], [3.336, 4.382, 17.886], [8.411, 4.641, 21.782], [0.358, 5.662, 14.635], [8.451, 6.81, 19.432], [3.162, 1.875, 23.538], [3.165, 7.126, 23.547], [9.791, 8.407, 19.501], [6.661, 5.755, 22.073], [3.032, 0.86, 19.977], [9.434, 10.257, 15.884], [2.372, 3.269, 15.473], [4.908, 4.642, 21.783], [6.658, 7.127, 23.541], [6.66, 1.875, 23.536], [3.17, 8.495, 20.002], [5.484, 3.204, 19.572], [4.907, 7.167, 21.587], [3.229, 1.505, 17.561], [4.908, 1.916, 21.582], [10.157, 1.874, 23.541], [1.41, 9.892, 21.781], [3.16, 0.506, 22.067], [1.407, 7.169, 21.592], [1.699, 9.742, 17.977], [8.478, 9.993, 19.552], [8.412, 8.419, 23.173], [4.898, 4.994, 19.152], [3.159, 9.568, 23.594], [1.407, 1.919, 21.584], [4.909, 3.167, 23.168], [10.162, 9.566, 23.597], [10.158, 7.124, 23.55], [1.373, 8.277, 19.318], [10.16, 5.757, 22.076], [1.425, 1.182, 18.741], [1.409, 3.169, 23.17], [6.662, 0.504, 22.066], [3.159, 5.757, 22.075], [4.447, 3.466, 16.37], [7.132, 8.445, 19.599], [4.873, 2.292, 14.725], [6.787, 5.672, 19.958], [9.291, 6.327, 15.851], [5.042, 8.309, 19.543], [4.846, 1.397, 19.219], [6.66, 4.315, 23.596], [8.354, 10.367, 17.656], [6.003, 4.458, 17.444], [10.206, 0.592, 19.845], [3.119, 5.563, 20.039], [10.16, 4.314, 23.598], [0.47, 3.118, 16.105], [3.159, 4.315, 23.598], [9.602, 8.323, 15.952], [5.899, 0.609, 14.141], [3.371, 10.242, 16.659], [6.452, 0.074, 16.946], [1.601, 7.924, 13.971], [5.772, 1.841, 17.364], [5.067, 6.921, 18.168], [1.728, 9.767, 13.389], [9.802, 4.538, 16.802], [5.147, 9.934, 15.574], [8.105, 3.258, 19.026], [2.687, 0.226, 14.843], [9.967, 2.505, 14.439], [7.571, 6.105, 14.944], [10.252, 10.38, 14.003], [2.977, 2.035, 13.975], [1.34, 1.442, 12.865], [6.178, 6.12, 16.478], [5.844, 5.628, 12.977]]}, "run_times": ["melt and quench of 2 cells with the learned potential PET-MAD, 64 runs (163 atoms): 2,089 to 5,390 s each on 4 vCPUs (AMD EPYC, Intel Xeon).", "r²SCAN relaxation, 128 runs (163 atoms): 116 to 1,160 s each on 16 vCPUs (AMD EPYC, Intel Xeon).", "HSE06 single point, 4 runs (163 atoms): 442 to 1,558 s each on 16 vCPUs (AMD EPYC, Intel Xeon)."]}